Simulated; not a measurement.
{"formula": "FrMgFeF6", "space_group": "Imma", "property": "relaxed structure and formation energy", "method": {"name": "r²SCAN+U (U = 2.5 eV on Fe)", "program": "dft", "known_error": "On oxides and halides with a U in our tests, it missed measured formation enthalpies by 0.03 eV per atom and volumes by 1% on average."}, "notes": ["DFT took every step of the relaxation. No distortion of lower symmetry was looked for, except any that an order of spins or orbitals brings, so the crystal may be unstable against one.", "The values with spin–orbit coupling rest on a further run, with no atom moved and the spins started along c. All the others leave it out.", "The hull is built from a list of measured and predicted phases of these elements, in the same method. Most of those were relaxed by a learned potential and then loosely by DFT, which in a few left the potential's cell as it was.", "The energies of the metals with a U, and of O₂, F₂ and Cl₂, each have a shift that is fitted to measured formation enthalpies.", "In our tests on fluorides of Cr and Co, the method favoured the metal's higher valence by about 0.2 eV per metal atom, which bears on the energy above the hull.", "A label such as F1 counts that element's sites, in the structure's order.", "Our list of phases has no other structure of this formula, so none was compared.", "Nearly all the compounds of Fr from which the hull is built are copies of like elements' compounds, so a missing competing phase is likelier than usual.", "Francium has no stable isotope, so this crystal is radioactive.", "In our tests on five chlorides and bromides, the gap in r²SCAN with a U was up to 1.5 eV too narrow. We have tested no fluoride, whose gap may be several eV too narrow.", "r²SCAN+U can choose the wrong magnetic order, or give one to a crystal that really has none."], "structure": {"cell": {"a": 7.296, "b": 7.405, "c": 10.393}, "sites": [["Fr", "4e", 0, 0.25, 0.615], ["Mg", "4c", 0.25, 0.25, 0.25], ["Fe", "4a", 0, 0, 0], ["F", "4e", 0, 0.25, 0.3149], ["F", "4e", 0, 0.25, 0.9345], ["F", "16j", 0.1885, 0.0572, 0.1221]], "relaxed_in": "r²SCAN+U (U = 2.5 eV on Fe)", "before_relaxation": {"source": "a guess, made by putting other elements into another crystal's structure, with its cell estimated from like compounds, by learned potentials and a fit to DFT's volumes", "space_group": "Imma", "cell": {"a": 7.328, "b": 7.425, "c": 10.446}, "sites": [["Fr", "4e", 0, 0.25, 0.6111], ["Mg", "4c", 0.25, 0.25, 0.25], ["Fe", "4a", 0, 0, 0], ["F", "4e", 0, 0.25, 0.3148], ["F", "4e", 0, 0.25, 0.9305], ["F", "16j", 0.1904, 0.0571, 0.1215]]}}, "values": {"formation_energy_eV_per_atom": -3.187, "energy_above_hull_meV_per_atom": 0, "band_gap_eV": 3.81, "gap_is_direct": true, "least_direct_gap_eV": 3.81, "density_g_per_cm3": 4.93, "volume_Å3_per_atom": 15.6, "magnetic_order": "antiferromagnetic", "kind_of_order_is_decided_in_this_method": true, "net_moment_μB_per_formula_unit": 0.0, "formation_energy_with_spin_orbit_eV_per_atom": -3.186, "band_gap_with_spin_orbit_eV": 3.79, "dimensions_of_bonding": 3, "is_polar": false, "nearest_neighbours_Å": {"Fe–F": 1.92, "Mg–F": 1.94, "Fr–F": 3.12}, "neighbours": {"Fr": "18 F at 3.12 to 3.81 Å", "Mg": "6 F (2 at 1.94 and 4 at 2.00 Å) [MgF₆ octahedron]", "Fe": "6 F (4 at 1.92 and 2 at 1.97 Å) [FeF₆ octahedron]", "F1": "2 Mg at 1.94 Å (139° apart) and 1 Fr at 3.12 Å", "F2": "2 Fe at 1.97 Å (140° apart) and 3 Fr (1 at 3.32 and 2 at 3.68 Å)", "F3": "1 Fe at 1.92 Å, 1 Mg at 2.00 Å and 2 Fr at 3.22 and 3.64 Å"}, "shortest_distances_of_other_pairs_Å": {"Mg–Mg": 3.65, "Mg–Fe": 3.67, "Fe–Fe": 3.7}, "lowest_mixture_of_other_formulas": [{"formula": "FrFeF4", "space_group": "P4/nmm", "share_of_atoms": 0.667, "formation_energy_eV_per_atom": -2.814, "structure_is_by_analogy": true}, {"formula": "MgF2", "space_group": "P4_2/mnm", "share_of_atoms": 0.333, "formation_energy_eV_per_atom": -3.849, "structure_is_from": "the Materials Project"}], "energy_above_that_mixture_meV_per_atom": -28}, "notes_on_the_results": {"notes": ["Through its 6 F, Mg shares corners with 2 Mg (Mg–F–Mg 139°) and 4 Fe. Through its 6 F, Fe shares corners with 4 Mg and 2 Fe (Fe–F–Fe 140°). That count leaves out Fr.", "The formation energy is relative to bcc Fr (a calculated form, as the solid has never been made), hcp Mg, Fe's fitted energy and F₂'s fitted energy.", "The relaxed crystal is itself among the listed phases, one built by analogy with a form of CsMgFeF₆.", "Occupations of the d shells' natural orbitals, out of 1 for each spin, with U = 2.5 eV on Fe: Fe, majority 0.99 × 5 and minority 0.21, 0.19, 0.09, 0.08, 0.07.", "The band gap is direct, at the zone-boundary point k = (0.5, 0.5, 0). The conduction bands are as low at the zone-boundary point k = (0, 0.5, 0.5), to within 0.01 eV. Here k is in the reciprocal axes of the conventional cell."]}, "run_times": {"relaxation_and_ground_state": ["r²SCAN+U single point, 9 runs: from 32 s (18 atoms, 3×3×3 k-mesh, light settings) to 1.7 min (18 atoms, 45 k-points, spin-polarised) on 4 vCPUs (Intel Xeon), summing to 7.7 min.", "r²SCAN+U single point, 8 runs (spin-polarised): from 15 s (36 atoms, 16 k-points, light settings) to 60 s (18 atoms, 5×5×5 k-mesh) on 16 vCPUs, summing to 4.4 min.", "r²SCAN+U relaxation, 2 runs (18 atoms, 45 k-points, spin-polarised): 45 s (5 steps) and 68 s (4 steps) on 16 vCPUs (Intel Xeon).", "r²SCAN+U single point with band energies, 3 runs (18 atoms, spin-polarised): from 20 s (5×5×5 k-mesh, bands at 37 k-points) to 86 s (5×5×5 k-mesh, bands at 81 k-points) on 16 vCPUs, summing to 2.2 min.", "r²SCAN+U+SOC single point with band energies (18 atoms, 3×3×3 k-mesh, bands at 13 k-points): 2.2 min on 16 vCPUs (Intel Xeon).", "Together these used 3.4 vCPU-hours."]}}